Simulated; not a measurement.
{"formula": "ScMn3Ni8", "space_group": "P3m1", "property": "Bader charges", "method": {"name": "r²SCAN, with Bader's analysis of the density", "program": "our DFT code", "known_error": "In our tests on over 100 crystals, our DFT code's and VASP's mean charges of an element differed by 0.01 e in the median, and by about 0.3 e at most, in perchlorates, where our DFT code's match a calculation with all the electrons."}, "notes": ["Sites are numbered by element in the order of the structure's list, and are given only where an element's atoms differ by 0.05 e or more.", "A Bader charge is not an oxidation state: in a salt it's usually smaller, and in an alloy it also counts how the atoms share the space.", "Our own script averages the atoms' charges, and gives any maximum of the density on a bond between two like atoms of a non-metal or metalloid to those atoms.", "Electrons between the atoms, as in an electride, count as an atom's unless the density has a maximum there.", "The remaining notes are on the crystal's structure and ground state.", "r²SCAN can give a metal moments that are too large, or that the real one lacks, and can choose the wrong order."], "values": {"mean_charges_e": {"Sc": 1.58, "Mn": 0.67, "Ni": -0.45}, "charges_of_unlike_sites_e": {"Mn1": 0.68, "Mn2": 0.73, "Mn3": 0.59, "Ni1": -0.31, "Ni2": -0.49, "Ni3": -0.48, "Ni4": -0.44}, "mean_basin_volumes_Å3": {"Sc": 10.0, "Mn": 12.1, "Ni": 12.8}}, "structure": {"cell": {"a": 4.721, "c": 7.689}, "sites": [["Sc", "1a", 0, 0, 0], ["Mn", "1a", 0, 0, 0.3795], ["Mn", "1b", "1/3", "2/3", 0.4965], ["Mn", "1b", "1/3", "2/3", 0.8557], ["Ni", "1c", "2/3", "1/3", 0.4312], ["Ni", "1c", "2/3", "1/3", 0.9322], ["Ni", "3d", 0.4969, 0.5031, 0.1865], ["Ni", "3d", 0.8353, 0.1647, 0.6795]], "relaxed_in": "r²SCAN", "starting_structure": "a calculated one from the Alexandria database"}, "ground_state": {"method": "r²SCAN", "program": "our DFT code", "energy_above_hull_meV_per_atom": 48, "magnetic_order": "ferromagnetic"}, "run_times": {"this_property": ["Our DFT code, r²SCAN single point with Bader charges (12 atoms, 864 k-points, spin-polarised): 48 s on 16 vCPUs (AMD EPYC)."]}}